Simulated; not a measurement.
{"formula": "FeB", "space_group": "Pnma", "property": "phonon spectrum", "method": {"name": "harmonic phonons by finite displacements in r²SCAN", "program": "The DFT code for the forces and phonopy 4.13 for the interpolation, with our own scripts for the force constants and sums", "known_error": "In our tests on crystals that r²SCAN makes magnetic metals, the highest optical frequency at Γ, without any longitudinal shift, was typically 4% from the measured one and at worst 19% (12 crystals), but it gave a stable ferromagnet (hcp Co) a large imaginary mode in two programs."}, "notes": ["The force constants are from frozen waves at 16 distinct wavevectors, on a superlattice that is at least 11 Å across.", "Its magnetic state has less symmetry than its space group, as has any distortion that comes with it, which can split modes, and where it makes two kinds of one named point, the softer is listed.", "The electrons are smeared by 0.15 eV, which weakens any anomaly that comes from the Fermi surface.", "The sums over the modes are given whether or not the crystal survives to each temperature, and leave out anharmonicity, thermal expansion, the electrons' part and the spins' part.", "The k-points can move a metal's low modes far: in our tests a denser mesh raised one by half in one metal, and made a large imaginary one real in another.", "An instability that the Fermi surface causes between the calculated wavevectors could be missed, as could a weak one to a uniform strain.", "The Debye temperature is that of a Debye spectrum with the same mean frequency, and can lie far from the usual one, which rests on the sound waves.", "The dispersion's lines are in the reciprocal axes of the conventional cell, and run from Γ up to the wave that doubles the primitive cell. A point with * is interpolated, which is least sure for the lowest branches, and can make a real mode imaginary. The moments make some equivalent directions unlike. Each line is only one of those, and its indices don't say which.", "Wavevectors q are in the reciprocal axes of the conventional cell.", "The remaining notes are on the crystal's structure and ground state.", "A real form can lie above another if it is made at high pressure or temperature. DFT can also misrank two forms, as r²SCAN puts rutile above anatase, and hcp Co above bcc.", "r²SCAN puts the magnetic metals Cr, Fe and Co too low in energy beside many of their compounds, so one that has been made can seem unstable, most of all where that element is among its competing phases.", "r²SCAN can give a metal moments that are too large, or that the real one lacks, and can choose the wrong order."], "caution": "The crystal's structure or ground state is in some doubt; see the notes after the results.", "structure": {"cell": {"a": 5.488, "b": 2.926, "c": 4.05}, "sites": [["Fe", "4c", 0.1806, 0.25, 0.1207], ["B", "4c", 0.0357, 0.25, 0.6155]], "relaxed_in": "r²SCAN", "starting_structure": "a measured one from the Crystallography Open Database"}, "values": {"has_imaginary_modes": false, "highest_frequency_cm-1": 820, "optical_frequencies_at_gamma_cm-1": [201, 214, 220, 244, 259, 264, 265, 289, 318, 439, 475, 487, 538, 545, 566, 577, 598, 628, 664, 769, 815], "frequencies_at_zone_boundary_cm-1": {"q = (1/2, 0, 0)": [121, 135, 150, 156, 191, 211, 241, 246, 256, 261, 296, 304, 442, 475, 486, 529, 548, 569, 574, 586, 637, 666, 772, 814], "q = (0, 0, 1/2)": [145, 163, 185, 195, 211, 224, 227, 245, 256, 260, 279, 294, 433, 471, 475, 517, 546, 554, 593, 601, 616, 658, 772, 813], "q = (1/2, 0, 1/2)": [180, 185, 195, 205, 208, 215, 219, 226, 256, 278, 281, 299, 436, 467, 478, 517, 557, 562, 573, 578, 623, 660, 774, 815], "q = (1/2, 1/2, 0)": [189, 189, 219, 219, 236, 236, 258, 258, 267, 267, 277, 277, 480, 480, 517, 517, 562, 562, 564, 564, 732, 732, 780, 780], "q = (1/2, 1/2, 1/2)": [198, 198, 208, 208, 233, 233, 257, 257, 293, 293, 300, 300, 479, 479, 518, 518, 558, 558, 566, 566, 732, 732, 783, 783], "q = (0, 1/2, 0)": [200, 200, 224, 224, 243, 243, 245, 245, 259, 259, 278, 278, 481, 481, 517, 517, 555, 555, 567, 567, 733, 733, 782, 782], "q = (0, 1/2, 1/2)": [204, 204, 219, 219, 228, 228, 255, 255, 284, 284, 307, 307, 476, 476, 521, 521, 541, 541, 574, 574, 734, 734, 782, 782]}, "dispersion_cm-1": {"(ζ, 0, 0)": {"ζ = 0": [0, 0, 0, 201, 214, 220, 244, 259, 264, 265, 289, 318, 439, 475, 487, 538, 545, 566, 577, 598, 628, 664, 769, 815], "ζ = 1/8*": [38, 39, 55, 201, 209, 216, 245, 257, 265, 269, 284, 317, 439, 475, 486, 536, 548, 563, 576, 597, 630, 664, 769, 815], "ζ = 1/4*": [73, 77, 107, 189, 195, 219, 250, 251, 264, 271, 279, 314, 441, 475, 486, 533, 553, 560, 575, 595, 633, 665, 771, 814], "ζ = 3/8*": [103, 112, 151, 172, 174, 231, 234, 254, 256, 262, 290, 309, 442, 475, 486, 530, 550, 565, 574, 590, 636, 666, 772, 814], "ζ = 1/2": [121, 135, 150, 156, 191, 211, 241, 246, 256, 261, 296, 304, 442, 475, 486, 529, 548, 569, 574, 586, 637, 666, 772, 814]}, "(0, ζ, 0)": {"ζ = 0": [0, 0, 0, 201, 214, 220, 244, 259, 264, 265, 289, 318, 439, 475, 487, 538, 545, 566, 577, 598, 628, 664, 769, 815], "ζ = 1/8*": [74, 75, 114, 207, 213, 223, 237, 258, 260, 264, 286, 312, 460, 472, 500, 533, 545, 565, 575, 597, 630, 665, 771, 817], "ζ = 1/4*": [139, 145, 192, 207, 222, 227, 230, 252, 257, 265, 280, 300, 466, 493, 518, 523, 546, 563, 571, 590, 643, 688, 772, 818], "ζ = 3/8*": [185, 202, 208, 210, 224, 241, 246, 246, 256, 271, 273, 285, 468, 497, 517, 520, 549, 560, 566, 577, 687, 737, 761, 810], "ζ = 1/2": [200, 200, 224, 224, 243, 243, 245, 245, 259, 259, 278, 278, 481, 481, 517, 517, 555, 555, 567, 567, 733, 733, 782, 782]}, "(0, 0, ζ)": {"ζ = 0": [0, 0, 0, 201, 214, 220, 244, 259, 264, 265, 289, 318, 439, 475, 487, 538, 545, 566, 577, 598, 628, 664, 769, 815], "ζ = 1/8*": [49, 55, 82, 195, 216, 224, 242, 247, 261, 262, 296, 315, 438, 475, 485, 535, 544, 567, 578, 598, 628, 663, 770, 815], "ζ = 1/4*": [93, 106, 156, 185, 219, 227, 235, 235, 252, 255, 301, 309, 436, 475, 481, 526, 544, 564, 584, 597, 624, 660, 771, 814], "ζ = 3/8*": [127, 152, 172, 206, 218, 225, 229, 231, 248, 254, 291, 302, 434, 472, 477, 519, 545, 558, 590, 599, 619, 659, 772, 813], "ζ = 1/2": [145, 163, 185, 195, 211, 224, 227, 245, 256, 260, 279, 294, 433, 471, 475, 517, 546, 554, 593, 601, 616, 658, 772, 813]}}, "density_of_states": {"bin_width_cm-1": 50, "percent_of_modes": [0, 1, 2, 8, 20, 16, 3, 0, 1, 9, 10, 14, 2, 3, 2, 5, 4]}, "mean_frequency_cm-1": 415, "mean_frequency_by_element_cm-1": {"Fe": 246, "B": 583}, "debye_temperature_of_the_mean_frequency_K": 796, "widest_gap_cm-1": 115, "branch_groups": [{"branches": 12, "range_cm-1": [0, 318], "kinetic_energy_percent": {"Fe": 96}}, {"branches": 8, "range_cm-1": [433, 601], "kinetic_energy_percent": {"B": 94}}, {"branches": 4, "range_cm-1": [616, 820], "kinetic_energy_percent": {"B": 99}}], "zero_point_energy_meV_per_atom": 77.1, "vibrational_free_energy_meV_per_atom": {"50 K": 77, "100 K": 76, "200 K": 71, "298 K": 58, "600 K": -13, "1000 K": -162}, "vibrational_entropy_J_per_K_mol_atoms": {"50 K": 0.3, "100 K": 2.4, "200 K": 8.9, "298 K": 15.1, "600 K": 29.5, "1000 K": 41.5}, "isochoric_heat_capacity_J_per_K_mol_atoms": {"50 K": 1.1, "100 K": 5.7, "200 K": 13.3, "298 K": 17.8, "600 K": 22.6, "1000 K": 24.1}, "isochoric_specific_heat_at_298_K_J_per_g_K": 0.534, "mean_on_site_force_constant_N_per_m": {"Fe": 221, "B": 228}, "rms_displacement_along_one_axis_at_298_K_Å": {"Fe": 0.056, "B": 0.064}, "rms_displacement_along_one_axis_at_0_K_Å": {"Fe": 0.037, "B": 0.054}, "rms_displacement_by_axis_at_298_K_Å": {"Fe": {"a": 0.057, "b": 0.057, "c": 0.053}, "B": {"a": 0.066, "b": 0.059, "c": 0.066}}}, "measured": ["Measured: heat capacity 50.21 J/(mol K) (298.15 K).", "Measured: heat capacity 25.1 J/(K·mol of atoms) (orthorhombic, 298.15 K).", "Measured: heat capacity 50.2 J/(mol K), or 25.1 J/(K·mol of atoms) (orthorhombic, 298.15 K).", "Measured: standard entropy 27.7 J/(mol K), or 13.85 J/(K·mol of atoms).", "Measured: standard entropy 27.7 J/(mol K) (orthorhombic, 298.15 K).", "Measured: standard entropy 27.7 J/(mol K) (298 K)."], "ground_state": {"method": "r²SCAN", "program": "dft", "energy_above_hull_meV_per_atom": 20, "magnetic_order": "antiferromagnetic"}, "notes_on_the_results": {"notes": ["The zone's boundary is listed only where a wave doubles the cell. The softest mode there has 89% of its kinetic energy on Fe and 11% on B, and moves the atoms mostly along c.", "The forces are those of its calculated antiferromagnetic order at 0 K.", "The remaining notes are on the crystal's structure and ground state.", "The crystal lies 20 meV per atom above another structure of this formula, one from the Materials Project in space group Cmcm.", "In its magnetic order, a distortion strains the crystal by up to 0.3% and shifts atoms by up to 0.04 Å, which is averaged out in the structure that is given."]}, "run_times": {"this_property": ["r²SCAN single point, 141 runs (spin-polarised): from 23 s (16 atoms, 720 k-points) to 4.3 min (64 atoms, 180 k-points) on 16 vCPUs, summing to 5.9 h.", "phonopy, phonon spectrum and thermal properties from given force constants (8 atoms): 3 s on 4 vCPUs (AMD EPYC).", "phonopy, phonon density of states from given force constants (8 atoms): 3 s on 4 vCPUs (AMD EPYC).", "phonopy, phonon dispersion from given force constants (8 atoms): 2 s on 4 vCPUs (AMD EPYC).", "Together these used 94 vCPU-hours."]}}